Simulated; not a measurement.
{"formula": "Ag2BiMnS4", "space_group": "Pmn2_1", "property": "magnetic moments under pressure", "method": {"name": "r²SCAN, from cells of slightly less and more volume with the shape and atoms relaxed, at 0 K", "program": "dft", "known_error": "In our tests of r²SCAN on three strongly magnetic metals, the net moment's fall with pressure was within 12% of the measured one in two of them, but three times too small in YFe₂, and in 29 crystals whose d ln m/d ln V was 1 or more, another meta-GGA found no magnetic order in half, and typically differed by a factor of two in the rest."}, "notes": ["The values leave out spin–orbit coupling.", "The remaining notes are on the crystal's structure and ground state.", "Without a U, r²SCAN can turn an insulating sulfide or selenide with moments into a metal, as r²SCAN did GaV₄S₈ in our tests, though most such metals had no gap in HSE06 either.", "r²SCAN can give a metal moments that are too large, or that the real one lacks, and can choose the wrong order."], "structure": {"cell": {"a": 8.552, "b": 6.875, "c": 6.606}, "sites": [["Ag", "4b", 0.2511, 0.1829, 0], ["Bi", "2a", 0, 0.2985, 0.4945], ["Mn", "2a", 0, 0.6719, 0.0068], ["S", "2a", 0, 0.352, 0.8878], ["S", "2a", 0, 0.6553, 0.3648], ["S", "4b", 0.2129, 0.8341, 0.88]], "relaxed_in": "r²SCAN", "starting_structure": "a calculated one from the Alexandria database"}, "values": {"log_moment_slope_with_log_volume": 0.78, "hydrostatic_bulk_modulus_GPa": 42.3}, "ground_state": {"method": "r²SCAN", "program": "dft", "energy_above_hull_meV_per_atom": 89, "magnetic_order": "ferromagnetic"}, "notes_on_the_results": {"notes": ["With 2% less and more volume (steps of 0.02 in ln V), and the shape and atoms relaxed, in the same magnetic order, the pressure changes by +0.85 and −0.84 GPa, which is a bulk modulus of 42.3 GPa. Each 1% of volume changes a by −0.20%, b by 0.77% and c by 0.42%.", "The integral of the spin density's size, which is 0.61 μB per atom, changes by −1.53% when squeezed and by +1.59% when stretched, so d ln m/d ln V is 0.78. The net moment doesn't change."]}, "run_times": {"this_property": ["r²SCAN relaxation in a fixed cell, 6 runs (16 atoms, 240 k-points, spin-polarised): from 2.5 min (4 steps) to 4.2 min (6 steps) on 16 vCPUs (Intel Xeon), summing to 19 min."]}}